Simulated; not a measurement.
{"formula": "Sr3CaZn", "space_group": "C2/m", "property": "electric field gradients and quadrupole couplings", "method": {"name": "r²SCAN", "program": "dft", "known_error": "In our tests on 74 crystals, none a known magnet or with a U, 83 quadrupole couplings lay typically 10% from the measured ones, but small ones can be far off, and in four salts with nearly degenerate d orbitals Fe's Mössbauer splittings were mostly 1.6 to 3 times too large."}, "notes": ["The gradients are those of the magnetic state, whose order, uneven filling of the orbitals or slight distortion can give a site a gradient or an asymmetry that the structure's symmetry forbids.", "The remaining notes are on the crystal's structure and ground state.", "r²SCAN can give a metal moments that are too large, or that the real one lacks, and can choose the wrong order."], "caution": "Some of these results are doubtful; see the notes after them.", "values": {"sites": null}, "structure": {"cell": {"a": 19.59, "b": 4.334, "c": 13.328, "beta": 126.24}, "sites": [["Sr", "4i", 0.0847, 0, 0.4504], ["Sr", "4i", 0.3248, 0, 0.1973], ["Sr", "4i", 0.346, 0, 0.7594], ["Ca", "4i", 0.0649, 0, 0.9295], ["Zn", "4i", 0.2619, 0, 0.463]], "relaxed_in": "r²SCAN", "starting_structure": "a calculated one from the Alexandria database"}, "ground_state": {"method": "r²SCAN", "program": "dft", "energy_above_hull_meV_per_atom": 48, "magnetic_order": "ferrimagnetic", "kind_of_order_is_decided_in_this_method": false}, "notes_on_the_results": {"notes": ["The gradients are for atoms at rest. Vzz is the tensor's principal value of largest size, in 10²¹ V/m², and η its asymmetry. C_Q is the size of eQVzz/h, for ⁶⁷Zn, which has spin 5/2 and Q = +122 mb (Stone, IAEA, INDC(NDS)-0833, 2021). A site's number counts its element's sites in the structure's order. None is given as a value, since a gradient at Zn didn't settle.", "The gradient at Zn didn't settle, since its Vzz of about −2.73 changes by 0.72 on a coarser mesh of k-points.", "Vzz at other sites: Sr1 −3.32 to −3.17, Sr2 −0.47 to +0.65, Sr3 +3.86, Ca +0.24 to +0.54 (with η = 1.00, so of unsure sign). Vzz at Sr2 and Ca is unsure, since it changes much with the k-points.", "At another element's site that isn't called unsure, a coarser mesh of k-points may change the gradient by up to a quarter, or by 0.04 × 10²¹ V/m² where it is small.", "The remaining notes are on the crystal's structure and ground state.", "The magnetic order is undecided, since a rougher run with opposed spins, which are slight within the atomic spheres, ended near or below parallel spins and wasn't followed up."]}, "run_times": {"this_property": ["r²SCAN single point with electric field gradients (10 atoms, 960 k-points, spin-polarised): 51 min on 32 vCPUs (AMD EPYC).", "r²SCAN single point with electric field gradients (10 atoms, 450 k-points, spin-polarised): 24 min on 16 vCPUs (AMD EPYC).", "Together these used 34 vCPU-hours."]}}